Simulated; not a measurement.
{"formula": "La2CoAg", "space_group": "Amm2", "property": "plasma frequency and Fermi velocity", "method": {"name": "r²SCAN", "program": "The DFT code and BoltzTraP2 26.3.1", "known_error": "In our tests on 28 metals, its plasma frequencies missed the measured ones by 13% in the median and were mostly too high, most of all in the magnets Fe and FeSn, at 1.7 and 2.6 times the measured."}, "notes": ["BoltzTraP2 interpolated the bands from 476 irreducible k-points. The sums over the Fermi surface are at 300 K, without spin–orbit coupling. The plasma frequency is Drude's, unscreened. All electrons are taken to have one mean free path λ, which isn't calculated. Correlations that make electrons heavier are left out.", "These are the figures of the magnetic order that is given, and can change much with that order.", "The remaining notes are on the crystal's structure and ground state.", "r²SCAN puts the magnetic metals Cr, Fe and Co too low in energy beside many of their compounds, so one that has been made can seem unstable, most of all where that element is among its competing phases.", "r²SCAN can give a metal moments that are too large, or that the real one lacks, and can choose the wrong order."], "structure": {"cell": {"a": 4.819, "b": 3.919, "c": 11.079}, "sites": [["La", "2a", 0, 0, 0], ["La", "2b", 0.5, 0, 0.2817], ["Co", "2a", 0, 0, 0.7243], ["Ag", "2b", 0.5, 0, 0.5689]], "relaxed_in": "r²SCAN", "starting_structure": "a guess, made by putting other elements into a known structure and scaling its cell"}, "values": {"plasma_frequency_eV": 1.93, "rms_fermi_velocity_1e5_m_per_s": 2.37, "resistivity_times_mean_free_path_1e-16_ohm_m2": 33.5, "lowest_plasma_frequency_eV": 1.67, "highest_plasma_frequency_eV": 2.14, "resistivity_times_mean_free_path_along_best_axis_1e-16_ohm_m2": 27.4, "resistivity_times_mean_free_path_along_worst_axis_1e-16_ohm_m2": 42.7}, "ground_state": {"method": "r²SCAN", "program": "dft", "energy_above_hull_meV_per_atom": 126, "magnetic_order": "antiferromagnetic"}, "notes_on_the_results": {"notes": ["The plasma frequency is 2.14 eV along a, 1.97 along c and 1.67 along b, with a root mean square of 1.93. On their own k-mesh, these sums have 0.67 states per eV and atom at the Fermi level.", "The resistivity times λ is 27.4 × 10⁻¹⁶ Ω m² along a, 33.8 along c and 42.7 along b, with a harmonic mean of 33.5.", "The remaining notes are on the crystal's structure and ground state.", "Another structure of this formula, one from Alexandria in space group P2_1/m, lies 58 meV per atom below the crystal."]}, "run_times": {"this_property": ["r²SCAN single point with band energies, 5 runs (8 atoms, 432 k-points, spin-polarised): from 43 s (bands at 476 k-points) to 2.3 min (bands at 320 k-points) on 16 vCPUs, summing to 6.2 min.", "BoltzTraP2, band interpolation and Boltzmann transport, 3 runs (8 atoms, 10 bands): from 4 s (72 irreducible k-points) to 5 s (476 irreducible k-points) on 4 vCPUs (Intel Xeon), summing to 13 s.", "Together these used 1.7 vCPU-hours."]}}